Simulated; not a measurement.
{"formula": "Mg2Pt5Sn", "space_group": "Pbam", "property": "band gap", "method": {"name": "HSE06, without phonons or spin–orbit coupling, but for the values that name the coupling", "program": "dft", "known_error": "In our tests HSE06 closed several narrow gaps, of up to 0.3 eV, and an optical one of 0.75 eV. A zero can also be false where the real crystal has a lower symmetry."}, "structure": {"cell": {"a": 5.607, "b": 11.052, "c": 4.087}, "sites": [["Mg", "4g", 0.197, 0.1399, 0], ["Pt", "2b", 0, 0, 0.5], ["Pt", "4g", 0.2192, 0.3841, 0], ["Pt", "4h", 0.0435, 0.7462, 0.5], ["Sn", "2d", 0, 0.5, 0.5]], "relaxed_in": "r²SCAN", "starting_structure": "a calculated one from the Alexandria database"}, "values": {"band_gap_eV": 0.0, "band_gap_with_spin_orbit_eV": 0.0}, "ground_state": {"method": "r²SCAN", "program": "dft", "energy_above_hull_meV_per_atom": 0, "band_gap_eV": 0.0, "band_gap_with_spin_orbit_eV": 0.0, "magnetic_order": "none"}, "notes_on_the_results": {"notes": ["When HSE06 is made self-consistent with spin–orbit coupling, there is still no gap."]}, "run_times": {"this_property": ["HSE06 single point with band energies (16 atoms, 64 k-points, bands at 6 k-points): 54 s on 16 vCPUs (AMD EPYC).", "r²SCAN+SOC single point with band energies (16 atoms, 96 k-points, with a search for the band edges over many further k-points): 42 s on 16 vCPUs (AMD EPYC).", "HSE06+SOC single point with band energies (16 atoms, 64 k-points, bands at 3 k-points): 8.9 min on 16 vCPUs (AMD EPYC).", "Together these used 2.8 vCPU-hours."]}}